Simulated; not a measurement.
{"formula": "AlP", "space_group": "F-43m", "property": "sound speeds, the Debye temperature, and rough estimates of the thermal conductivity", "method": {"name": "Christoffel's equation for sound, starting from the crystal as relaxed in SCAN", "program": "VASP 6.6.1", "run_in": "SCAN", "by_quantity": ["Debye temperature, longitudinal speed of sound, transverse speed of sound: SCAN, from the elastic constants"], "in_general": "The elastic constants, from strained cells in the ground state's own method, give the speeds and the Debye temperature. Cahill's model gives the conductivity of a glass, and Slack's formula a rough one for the crystal, with no scattering calculated and the anharmonicity guessed from Poisson's ratio. In our test on 51 measured crystals, with r²SCAN's elastic constants, Slack's was typically off by a factor of 2.6, either way. The ground state's own program gives the stresses. Our own scripts fit the elastic constants to them, and apply the published formulas."}, "values": {"longitudinal_sound_speed_of_a_polycrystal_in_km/s": 8.27, "shear_sound_speed_of_a_polycrystal_in_km/s": 4.72, "Debye_mean_of_the_sound_speeds_in_km/s": 5.2, "highest_sound_speed_in_any_direction_in_km/s": 8.78, "lowest_sound_speed_in_any_direction_in_km/s": 3.89, "acoustic_impedance_of_a_polycrystal_in_MRayl": 19.5, "Debye_temperature_from_the_elastic_constants_in_K": 566, "least_lattice_thermal_conductivity_at_300_K_by_Cahill's_model_in_W/(m_K)": 1.06, "lattice_thermal_conductivity_at_300_K_by_Slack's_formula_in_W/(m_K)": 40.3}, "structure": {"cell": {"a": 5.469}, "sites": [["Al", "4a", 0, 0, 0], ["P", "4c", 0.25, 0.25, 0.25]], "relaxed_in": "SCAN", "starting_structure": "a measured one from the Crystallography Open Database"}, "notes_on_the_results": {"notes": ["Sound, from the elastic constants by VASP's SCAN: in a polycrystal 8.27 km/s lengthwise and 4.72 in shear, from a bulk modulus of 91.3 GPa, a shear modulus of 52.3 GPa and a density of 2.35 g/cm³. Its acoustic impedance is 19.5 MRayl.", "The three waves' speeds in km/s are 7.68, 5.36 and 5.36 along a. Over all directions they range from 3.89 to 8.78.", "Debye temperature: 566 K, from a mean speed of 5.20 km/s, which is over the single crystal's directions and weights the slowest waves most.", "Cahill's model gives 1.06 W/(m K) at 300 K for the conductivity that its lattice would have as a glass, which is roughly the least that it could have.", "Slack's formula gives 40 W/(m K) at 300 K, for 2 atoms in the primitive cell and a Grüneisen parameter of 1.55, which is only guessed from Poisson's ratio, 0.26. No scattering of phonons was calculated."]}, "run_times": {"this_calculation": ["The learned potential PET-OMat, finite-difference Hessian to precondition DFT's relaxation, 2 runs (2 atoms): 8 to 9 s each on 4 vCPUs (AMD EPYC).", "VASP, SCAN relaxation in a fixed cell for the elastic constants, 2 runs (2 atoms, 432 k-points, 3 steps): 70 to 71 s each on 4 vCPUs (AMD EPYC).", "Together these used 11 vCPU-minutes."]}}